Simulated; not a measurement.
{"formula": "V(BF4)2", "space_group": "C2/m", "property": "band gap", "method": {"name": "HSE06, without phonons or spin–orbit coupling", "program": "dft", "known_error": "In our tests on 44 magnetic insulators of 3d metals, HSE06 missed the measured gap, mostly an edge of absorption, by 0.7 eV on average, and was usually too wide."}, "notes": ["The least direct gap is taken within one spin.", "HSE06's band edges were sought on its k-mesh, at points where the ground state's bands lie at or near their edges, and where its own levels pointed to a narrower gap. So a place that symmetry doesn't fix is usually taken from those bands, and is only rough.", "Excitations within a partly filled d shell can absorb light far below this gap.", "Coordinates of k are in the reciprocal axes of the conventional cell.", "The remaining notes are on the crystal's structure and ground state.", "r²SCAN+U+rVV10 can choose the wrong magnetic order, or give one to a crystal that really has none."], "caution": "The crystal's structure or ground state is in some doubt; see the notes after the results.", "values": {"band_gap_eV": 5.09, "gap_type": "indirect", "valence_top_at": "zone-boundary point k = (1, 0, 0)", "conduction_bottom_at": "zone-boundary point k = (0, 0, 0.5)", "least_direct_gap_eV": 5.14, "least_direct_gap_at": "near k = (0.32, 0, 0.25)", "sizes_of_the_largest_moments_within_atomic_spheres_μB": {"V": 2.31}}, "structure": {"cell": {"a": 9.36, "b": 5.703, "c": 4.84, "beta": 102.56}, "sites": [["V", "2a", 0, 0, 0], ["B", "4i", 0.1997, 0, 0.6707], ["F", "4i", 0.1616, 0, 0.3708], ["F", "4i", 0.3462, 0, 0.7625], ["F", "8j", 0.13, 0.1951, 0.7719]], "relaxed_in": "r²SCAN+U+rVV10 (U = 1 eV on V)", "starting_structure": "a calculated one from the Alexandria database"}, "ground_state": {"method": "r²SCAN+U+rVV10", "program": "dft", "energy_above_hull_meV_per_atom": 37, "band_gap_eV": 3.75, "magnetic_order": "ferromagnetic", "kind_of_order_is_decided_in_this_method": false}, "notes_on_the_results": {"notes": ["Both edges belong to the majority spin.", "The remaining notes are on the crystal's structure and ground state.", "The crystal's relaxation moved far from the starting structure.", "The crystal lies 37 meV per atom above another structure of this formula, one built by analogy with a form of HgB₂F₈, in space group C2/c.", "The magnetic order is undecided, since the lowest states are too close to rank with confidence."]}, "run_times": {"this_property": ["HSE06 single point with band energies (11 atoms, 48 k-points, bands at 5 k-points, spin-polarised): 20 s on 16 vCPUs (AMD EPYC)."]}}